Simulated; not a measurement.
{"material": "amorphous Hf₀.₆P₀.₄O₁.₆N₀.₄ on 4H-SiC", "family": "amorphous insulators on GaN and silicon carbide", "design": {"channel": "4H-SiC", "host": "Hf", "guest": "P", "share": 0.4, "nitrogen": 0.2}, "what": "band alignment of amorphous Hf₀.₆P₀.₄O₁.₆N₀.₄ on 4H-SiC(0001)", "method": "The line-up is the mean of 10 stacks in r²SCAN, and the insulator's edges are the median of 6 vibrating cells in dielectric-dependent PBE0. All were quenched with the learned potential PET-MAD. The channel's edges are HSE06's, with spin–orbit coupling. The code is our DFT code, but for the channel's lattice and spin–orbit shift and the permittivity, which are VASP's. The interfaces are abrupt, with no interlayer. A stack has a gap if r²SCAN gives it over 0.3 eV at its one k-point. The others are averaged in, and the barriers are unsound if they are the majority. The optical permittivity is from r²SCAN in VASP.", "check_against_measurements": {"summary": "Barriers for holes were compared with 18 photoemission values from three groups, mostly of simple oxides on GaN. A change of insulator within one group's values was 0.63 eV off, against 1.03 eV for predicting no change, but among the metal oxides alone it was hardly better than predicting no change. Barriers for electrons failed the same check (1.6 eV off, no better than no change), and oxynitrides, the interface's own dipole and the other properties are unchecked.", "properties": {"barrier for holes": {"bar": "missed, with an error in a change of 0.63 eV, where 0.5 was allowed and predicting no change gives 1.03", "least_change_taken_as_resolved": "0.65 eV"}}, "failed": {"barrier for electrons": "an error in a change of 1.63 eV, against a bar of 0.50 and 1.60 for predicting no change"}}, "known_limit": "Against 12 measured cases on GaN and SiC, ten of this method's conduction edges were within about 0.8 eV, as often high as low. MgO's was about 3 eV too low, and that of an oxide of Al and Ti 1.5 eV too high. So a change in the barrier for electrons between insulators was no better than predicting none.", "caveats": ["By our own rule, a cell is partly crystallised if its cations' strongest Bragg peak is over half a perfect crystal's. Glassy ones have 0.15 to 0.4 of it, and some lie between.", "The hybrid's gaps of these glasses can miss those of real films by about 2 eV either way. Silica's is 9.9 eV against a measured 8.9 (Afanas'ev and Stesmans, 2000), and MgO's barriers on GaN are 2.3 eV for holes and 0.1 for electrons, against a measured 1.2 and 2.8 (Supardan and colleagues, 2019)."], "against_photoemission": "This very pair wasn't compared. In the check's HfO₂ on 4H-SiC, the insulator's conduction edge over the channel's valence edge is 0.23 eV above one group's measured value, and the barrier for holes is 0.57 eV above one group's measured value. Nitrogen moves the valence edge, and this design may miss by another amount.", "percent_of_stacks_with_a_gap": 80.0, "channel_gap_ev": 3.137, "values": {"electron_barrier_ev": 1.714, "hole_barrier_ev": 1.375, "insulator_gap_ev": 6.226, "density_g_cm3": 5.711, "optical_permittivity": 3.287}, "standard_errors_of_sampling": {"electron_barrier_ev": 0.146, "hole_barrier_ev": 0.174, "insulator_gap_ev": 0.077, "density_g_cm3": 0.039, "optical_permittivity": 0.031}, "partly_crystallised_but_counted_with_the_rest": {"stacks": "0 of 10", "cells_of_the_glass": "0 of 6"}, "definitions": "The barrier for holes is the channel's valence edge less the insulator's, and that for electrons is the insulator's conduction edge less the channel's. By our own rule, the glass's valence edge passes over one filled level for every 20 anions, which in oxides usually puts it 0.2 to 0.7 eV under the highest, and with nitrogen can put it further. Its conduction edge passes over up to as many empty levels that are spread over fewer than ten atoms.", "run_times": ["r²SCAN and HSE06 on the channel's crystal in our DFT code (8 atoms): 8 s on 16 vCPUs (Intel Xeon).", "melt, quench and vibrations of the glass with PET-MAD, 6 runs (105 atoms): 965 to 1,811 s each on 4 vCPUs (AMD EPYC, Intel Xeon).", "r²SCAN relaxation of the glass in our DFT code, 6 runs (105 atoms): 130 to 598 s each on 16 vCPUs (AMD EPYC, Intel Xeon).", "levels of the glass in our DFT code, once with HSE06 and twice with dielectric-dependent PBE0, 6 runs (105 atoms): 402 to 1,200 s each on 16 vCPUs (AMD EPYC, Intel Xeon).", "melt and quench of the insulator on the channel with PET-MAD, 10 runs (284 atoms): 793 to 1,548 s each on 16 vCPUs (AMD EPYC, Intel Xeon).", "r²SCAN relaxation of the stack in our DFT code, 10 runs (380 atoms): 249 to 449 s each on 16 vCPUs (AMD EPYC, Intel Xeon)."]}